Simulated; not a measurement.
{"formula": "Fe3Ga", "space_group": "P6_3/mmc", "property": "Bader charges", "method": {"name": "r²SCAN, with Bader's analysis of the density", "program": "our DFT code", "known_error": "In our tests on over 100 crystals, our DFT code's and VASP's mean charges of an element differed by 0.01 e in the median, and by about 0.3 e at most, in perchlorates, where our DFT code's match a calculation with all the electrons."}, "notes": ["A Bader charge is not an oxidation state: in a salt it's usually smaller, and in an alloy it also counts how the atoms share the space.", "Our own script averages the atoms' charges, and gives any maximum of the density on a bond between two like atoms of a non-metal or metalloid to those atoms.", "Electrons between the atoms, as in an electride, count as an atom's unless the density has a maximum there.", "The remaining notes are on the crystal's structure and ground state.", "A real form can lie above another if it is made at high pressure or temperature. DFT can also misrank two forms, as r²SCAN puts rutile above anatase, and hcp Co above bcc.", "r²SCAN puts the magnetic metals Cr, Fe and Co too low in energy beside many of their compounds, so one that has been made can seem unstable, most of all where that element is among its competing phases.", "r²SCAN can give a metal moments that are too large, or that the real one lacks, and can choose the wrong order."], "values": {"mean_charges_e": {"Fe": 0.03, "Ga": -0.1}, "mean_basin_volumes_Å3": {"Fe": 11.8, "Ga": 13.5}}, "structure": {"cell": {"a": 5.162, "c": 4.228}, "sites": [["Fe", "6h", 0.8405, 0.681, 0.25], ["Ga", "2c", "1/3", "2/3", 0.25]], "relaxed_in": "r²SCAN", "starting_structure": "a calculated one from the Materials Project"}, "ground_state": {"method": "r²SCAN", "program": "our DFT code", "energy_above_hull_meV_per_atom": 38, "magnetic_order": "ferromagnetic"}, "notes_on_the_results": {"notes": ["The remaining notes are on the crystal's structure and ground state.", "The crystal lies 38 meV per atom above another structure of this formula, a measured one (COD 1525358) in space group Pm-3m."]}, "run_times": {"this_property": ["Our DFT code, r²SCAN single point with Bader charges (8 atoms, 1,200 k-points, spin-polarised): 50 s on 4 vCPUs (AMD EPYC)."]}}